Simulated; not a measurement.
{"formula": "Y4IrGa3", "space_group": "Pmm2", "property": "Mössbauer parameters", "of": {"nucleus": "193Ir"}, "method": {"name": "r²SCAN", "program": "dft", "known_error": "These runs use's own PAW data, which differ from the ground state's."}, "notes": ["Spin–orbit coupling is left out, which can move the gradients at and beside Ir. In our tests it moved some heavy elements' by next to nothing, and Bi's in Bi₂Se₃ by over half."], "structure": {"cell": {"a": 4.161, "b": 4.173, "c": 10.687}, "sites": [["Y", "1a", 0, 0, 0], ["Y", "1b", 0, 0.5, 0.2959], ["Y", "1c", 0.5, 0, 0.5207], ["Y", "1d", 0.5, 0.5, 0.7906], ["Ir", "1a", 0, 0, 0.7233], ["Ga", "1b", 0, 0.5, 0.5803], ["Ga", "1c", 0.5, 0, 0.2273], ["Ga", "1d", 0.5, 0.5, 0.0802]], "relaxed_in": "r²SCAN", "starting_structure": "a calculated one from the Alexandria database"}, "values": {"sites": {"Ir": {"isomer_shift_mm_per_s": 1.73, "quadrupole_splitting_mm_per_s": 2.24, "Vzz_1e21_V_per_m2": 13.5, "asymmetry": 0.68, "Vzz_axis": "along a"}}}, "ground_state": {"method": "r²SCAN", "program": "dft", "energy_above_hull_meV_per_atom": 36, "magnetic_order": "none"}, "notes_on_the_results": {"notes": ["The parameters are for atoms at rest. Velocities are for the γ ray of 73 keV. The splitting has the sign of eQVzz, for the ground level's tabulated quadrupole moment Q of +751 mb (Stone, IAEA, INDC(NDS)-0833, 2021).", "By Löwdin's projections in the DFT code, Ir's d orbitals hold 8.13 electrons, and dxy + dx²−y² − (dxz + dyz)/2 − dz² is −0.10, with z along the axis of Vzz. These counts move charge from anions to cations, so they compare only between sites with like neighbours, and to about 0.03 electron. A positive imbalance makes Vzz more positive, but uneven p orbitals, which aren't counted, often outweigh it.", "The isomer shift is against Ir metal, from the density at the nucleus by a straight line that is fitted to the measured shifts of 7 sites. So few sites make the known error itself unsure, and five of them are complex ions, which we calculated in salts of our own choice."]}, "run_times": {"this_property": ["r²SCAN single point with electric field gradients (8 atoms, 2,160 k-points): 3.0 min on 4 vCPUs (Intel Xeon).", "r²SCAN single point with electric field gradients on a coarser k-mesh as a check (8 atoms, 968 k-points): 47 s on 4 vCPUs (Intel Xeon).", "r²SCAN single point (8 atoms, 486 k-points): 47 s on 4 vCPUs (AMD EPYC).", "Together these used 18 vCPU-minutes."]}}